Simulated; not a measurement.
{"formula": "WO3", "space_group": "P-42_1m", "property": "surface energy and band edges", "of": {"face": "(0 0 1)", "termination": "half a plane of O, with W at 1.75 Å beneath it as cut"}, "method": {"name": "r²SCAN on a slab, with HSE06 for the band edges that are marked so", "program": "dft", "known_error": "In our tests on ten faces, ionisation energies were on average 0.4 eV off in HSE06 and 0.8 in r²SCAN, and up to 1.1 and 1.7 too low (MgO), and seven faces' affinities 0.3 and 0.4 eV off on average, and up to 0.9 and 1.2; the surface energy is untested."}, "notes": ["The band edges are the crystal's own, and leave out the face's states in the gap.", "The cut leaves half of one plane on each side, and a face that ends in a whole plane can have very different values.", "The cut breaks 7.0 W–O (2.15 Å) bonds per nm², for the two new faces together.", "The slab is bare and stoichiometric. A learned potential (PET-OMat) chose its cut and starting positions, from which r²SCAN relaxed it, with its middle held. A reconstruction may have been missed.", "The values leave out spin–orbit coupling.", "The remaining notes are on the crystal's structure and ground state.", "The gap in r²SCAN is typically 20 to 30% too narrow, by our tests."], "values": {"surface_energy_J_per_m2": 0.47, "ionisation_energy_eV": 7.96, "electron_affinity_eV": 6.32, "ionisation_energy_hse06_eV": 8.7, "electron_affinity_hse06_eV": 6.2, "gap_at_face_eV": 1.22, "empty_surface_states_below_conduction_bottom_eV": 0.42, "tensile_surface_stress_averaged_over_directions_N_per_m": 3.4, "outer_atoms_move_out_from_slab_middle_A": {"O": 0.13}}, "measured": ["Measured on WO3 (P21/c): electron affinity 6.4 eV."], "structure": {"cell": {"a": 7.563, "c": 3.901}, "sites": [["W", "4e", 0.2309, 0.7309, 0.0599], ["O", "4e", 0.2437, 0.7437, 0.5093], ["O", "8f", 0.0057, 0.2509, 0.005]], "relaxed_in": "r²SCAN", "starting_structure": "a calculated one from the Materials Project", "slab": {"atoms": 80, "thickness_A": 19.5, "surface_cell": {"a": 7.56, "b": 7.56, "gamma": 90.0}}}, "ground_state": {"method": "r²SCAN", "program": "dft", "energy_above_hull_meV_per_atom": 0, "magnetic_order": "none"}, "run_times": {"this_property": ["The learned potential PET-OMat, first guess at the structure, which DFT may not use (16 atoms): 10 s on 4 vCPUs (AMD EPYC).", "The learned potential PET-OMat, screening and relaxations of candidate slabs, 4 runs (at most 128 atoms): from 2.6 min (1 face) to 14 min (11 faces) on 16 vCPUs, summing to 26 min.", "r²SCAN relaxation in a fixed cell, 5 runs (cell with vacuum): from 16 s (48 atoms, 9 k-points, 6 steps) to 86 s (96 atoms, 9 k-points, 11 steps) on 16 vCPUs (AMD EPYC), summing to 4.0 min.", "r²SCAN single point, 5 runs (cell with vacuum): from 12 s (64 atoms, 4 k-points) to 44 s (96 atoms, 9 k-points) on 16 vCPUs (AMD EPYC), summing to 2.0 min.", "r²SCAN single point, 5 runs: from 8 s (16 atoms, 63 k-points) to 21 s (48 atoms, 9 k-points, cell with vacuum) on 4 vCPUs (AMD EPYC), summing to 77 s.", "r²SCAN single point with band energies, 2 runs (9 k-points, cell with vacuum): 37 s (80 atoms, bands at 10 k-points) and 70 s (96 atoms, bands at 16 k-points) on 16 vCPUs (AMD EPYC).", "r²SCAN single point with band energies, 2 runs (16 atoms, bands at 1 k-point): 7 s (54 k-points) and 7 s (32 k-points) on 4 vCPUs (AMD EPYC).", "HSE06 single point with band energies (16 atoms, 54 k-points, bands at 1 k-point): 19 s on 16 vCPUs (AMD EPYC).", "HSE06 single point, 2 runs (4 k-points, cell with vacuum): 5.2 min (48 atoms) and 12 min (64 atoms) on 16 vCPUs (AMD EPYC).", "Together these used 14 vCPU-hours.", "These runs were for 3 cuts of its faces together."]}}